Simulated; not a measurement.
{"title": "H(g) + H* → H₂(g), at a surface Si atom on H-covered Si₀.₅Ge₀.₅(001)-2×1, strained to the lattice of Si (−2.0%)", "sort": "abstraction by a radical", "process": "epitaxy on Si₀.₅Ge₀.₅ from the vapour, or its doping, pretreatment or contamination", "equation": "H(g) + H* → H₂(g)", "surface": "H-covered Si₀.₅Ge₀.₅(001)-2×1, strained to the lattice of Si (−2.0%): rows of dimers, eight to a cell. Each dangling bond bears H. The site is a surface Si atom. In the equation, * marks a group on the surface.", "molecules": ["atomic hydrogen"], "series": [{"series": "abstraction by a radical, as the crystal changes (reaction: H(g) + H* → H₂(g); face: (001)-2×1; cover of the other sites: H; strain: that of growth on Si; at a surface Si atom)", "what_changes": "the crystal", "here": "Si₀.₅Ge₀.₅"}], "method": {"slab": "The slab has 7 atomic layers, and was built, before its strain, at the weighted mean of the r²SCAN+rVV10 lattice constants of Si and Ge. Its atoms are in one fixed random arrangement, apart from the site's, and other arrangements would give other values. Its lowest two layers are held, as is the underside's ending of H. The top's reconstruction and cover were chosen, and weren't tested against others. For this record DFT relaxed all but the 64 held atoms of the slab's 160 (Ge₅₅Si₅₇H₄₈), in a periodic cell of 15.37 by 15.37 Å at 90° (2.36 nm²) that is 25 Å high.", "dft": "Plane-wave PAW DFT in our DFT code, with a cutoff of 510 eV (around which the plane waves fade out), the single k-point (0.25, 0.25), Gaussian smearing of 0.02 eV and a dipole correction. Each gas is one molecule in a box, at the same cutoff. Structures were converged on r²SCAN+rVV10's own forces, to 0.03 eV/Å unless a doubt says otherwise, by our optimiser, in which a learned potential only chooses the next point. Each energy is then a single point with a search for lower electronic states, magnetic ones included. The values in HSE06-D3(BJ), rev-vdW-DF2 and RPBE are such single points on r²SCAN+rVV10's structures, and not those methods' own minima or saddles. RPBE has no dispersion term, so can put a state that dispersion binds, as it does a large adsorbed molecule, far too high. The values on a finer k-mesh are single points on the same structures. VASP 6.6.1 repeated r²SCAN+rVV10's single points, with its own PAW datasets and a cutoff of 600 eV.", "search": "Paths were searched with the potential PET-MAD (PET-MAD-S 1.6, learned from r²SCAN without spin), with D3(BJ) added. From 1 choice of reacting atoms it relaxed 80 poses with the bonds half made, tried to climb from 15 of them to saddles, and drove the bonds from 10 other starts, and found 10 paths, repeats included. One of the lowest paths was then tried in DFT. A lower path, or another reaction altogether, may exist. Any barrier between the gas and the path's start wasn't searched for in DFT.", "clusters": "A value “on a cluster” is the slab's in HSE06-D3(BJ), plus the named method's less HSE06-D3(BJ)'s on H11GeSi3, which is cut from each structure around the reacting atoms, with H on its 8 cut bonds. A gas is its own cluster. Those runs are our DFT code's, all-electron and scalar-relativistic, with the functionals in x2c-TZVPPall with added diffuse functions, and with no counterpoise correction. CCSD(T) is on restricted Hartree–Fock orbitals, with a frozen core and frozen natural orbitals, in x2c-TZVPPall, and MP2 adds the step to x2c-QZVPPall with diffuse functions, without extrapolating. Whatever the cluster leaves out, such as most of a molecule's binding by dispersion, stays the hybrid's. As a test of the cut, the change from r²SCAN+rVV10 to HSE06-D3(BJ) in the reaction energy differs by 0.05 eV between cluster and slab, or 4% of that value.", "zero_point_terms": "They are harmonic, from the vibrations of 7 atoms at and around the reacting bonds, with all the others held. Each is for r²SCAN+rVV10's own states, and needn't suit a method whose value is between others.", "warnings": "The optimiser's points go through the program's interface for dynamics, which can warn of a trajectory's energy whenever the search jumps to an unrelated structure. A real change of electronic state at a given structure shows against its single point, and is then listed as a doubt."}, "known_errors": ["This sort of step missed our check against measurements. Against 3 measured activation energies for an H atom to take hydrogen from silicon or diamond, with zero-point terms added and the lowest of our mechanisms for each, r²SCAN+rVV10 was off by 0.15 eV on average (131% of their mean size), and too low in each. Most of that error is diamond's, as silicon has almost no barrier.", "In 94 random steps of this kind, a second search with two to four times the tries found a path more than 0.1 eV lower, or one with no barrier, in 6, where barriers averaged 1.0 eV. Six slower ones hadn't ended, and neither search can find a mechanism that wasn't among its routes.", "On our structures, mostly of non-metals, VASP's single points repeated 133 of r²SCAN+rVV10's barriers to 0.008 eV on average (1% of their mean size), and 159 reaction energies to 0.012 eV (1%). A finer k-mesh moved such values by under 0.01 eV on average (under 1%), and by 0.17 eV at most.", "Energies are electronic ones, extrapolated to no smearing, with no zero-point, thermal or entropy terms and no spin–orbit coupling. They hold for this slab and coverage, and the slab's size wasn't varied for this case."], "reacting_bonds": {"site_and_mechanism": "the radical bonds to the H atom", "bonds_to_form": ["H161–H159"], "bonds_to_break": ["Si11–H159"]}, "outcome": "No barrier was found along this path. DFT followed it downhill to the reacted state. It starts 0.03 eV below the reactants apart, with the gas's nearest atom 2.5 Å from one of the surface's.", "values": [{"quantity": "barrier from the path's start to its end", "definition": "No saddle was found, in r²SCAN+rVV10. The other methods didn't test that.", "eV": {"r²SCAN+rVV10": 0.0}}, {"quantity": "reaction energy", "definition": "The energy of the products apart less that of the reactants apart. It's negative where the step releases energy. The surface after was relaxed from this path's end, and may not be in its lowest form.", "eV": {"r²SCAN+rVV10": -1.15, "CCSD(T) on a cluster": -1.1, "HSE06-D3(BJ)": -1.07, "rev-vdW-DF2": -1.28, "RPBE": -1.22, "ωB97M-V on a cluster": -1.03, "r²SCAN+rVV10 on a finer k-mesh": -1.15, "r²SCAN+rVV10 in VASP": -1.14}, "agreement": "The slab's 3 methods with dispersion agree on the sign, and span 0.21 eV, or 18% of r²SCAN+rVV10's value. RPBE, without dispersion, has the same sign as r²SCAN+rVV10.", "zero_point_term_to_add_eV": {"r²SCAN+rVV10": 0.06}}, {"quantity": "reaction energy before anything leaves", "definition": "The energy of the path's end less that of the reactants apart.", "eV": {"r²SCAN+rVV10": -1.18, "CCSD(T) on a cluster": -1.13, "HSE06-D3(BJ)": -1.12, "rev-vdW-DF2": -1.32, "RPBE": -1.22, "ωB97M-V on a cluster": -1.07, "r²SCAN+rVV10 on a finer k-mesh": -1.18, "r²SCAN+rVV10 in VASP": -1.17}, "agreement": "The slab's 3 methods with dispersion agree on the sign, and span 0.20 eV, or 17% of r²SCAN+rVV10's value. RPBE, without dispersion, has the same sign as r²SCAN+rVV10.", "zero_point_term_to_add_eV": {"r²SCAN+rVV10": 0.1}}, {"quantity": "desorption energy of what leaves", "definition": "The energy of the products apart less that of the path's end. It includes the surface's relaxation afterwards, and no barrier to it was searched for.", "eV": {"r²SCAN+rVV10": 0.02, "CCSD(T) on a cluster": 0.03, "HSE06-D3(BJ)": 0.05, "rev-vdW-DF2": 0.04, "RPBE": 0.0, "ωB97M-V on a cluster": 0.03, "r²SCAN+rVV10 on a finer k-mesh": 0.02, "r²SCAN+rVV10 in VASP": 0.02}, "agreement": "The slab's 3 methods with dispersion agree on the sign, and span 0.03 eV.", "zero_point_term_to_add_eV": {"r²SCAN+rVV10": -0.04}}], "states": {"about": "All of these are r²SCAN+rVV10's, unless a key names another method. An atom's number is its place in the cell, and a bonded neighbour is any atom within about 1.3 times the sum of the covalent radii, which at a saddle can be a mere contact. Energies count from the surface before the step, with any arriving gas far away. Stiff vibrations are the harmonic ones above 1300 cm⁻¹, of the atoms around the reacting bonds alone. Bader's charges are left out where their basins were doubtful, and on a slab with covalent bonds between like atoms, where their signs can mislead. Löwdin's are on another scale, and are too positive by the electrons that their orbitals miss, as their mean shows. Atoms' moments are Hirshfeld's. A slab's gap and edges are those of the whole thin slab at its k-points, surface states and underside included, so they aren't the material's own. Those points omit Γ, so they can overstate even the slab's gap, and serve only to compare states. Where a molecule has no bound empty level, its LUMO is a state of its box. The dipole is the whole cell's, and is positive where its positive end is on top.", "in_order": [{"state": "the surface before the step", "is": "a minimum", "lengths_Å": {"Si11–H159": 1.49}, "stiff_vibrations_per_cm": [2157, 2163], "bonded_neighbours_Å": {"Si11": "H159 1.49, Si27 2.34, Si12 2.39, Ge23 2.38", "H159": "Si11 1.49"}, "loewdin_charges_e": {"Si11": 0.17, "H159": -0.04, "mean of all atoms": 0.03}, "gap_eV": {"r²SCAN+rVV10": 1.87, "HSE06-D3(BJ)": 2.3}, "band_edges_from_the_vacuum_eV": {"r²SCAN+rVV10": {"highest_filled": -5.06, "lowest_empty": -3.19}, "HSE06-D3(BJ)": {"highest_filled": -5.27, "lowest_empty": -2.97}}, "dipole_e_Å": 0.24}, {"state": "the arriving gas", "is": "an atom of H", "bonded_neighbours_Å": {"H161": "none"}, "loewdin_charges_e": {"H161": 0.0, "mean of all atoms": 0.0}, "moments_muB": {"molecule": 1.0, "H161": 1.0}}, {"state": "the path's start", "is": "no minimum, but the point from which DFT's free relaxation began, as the potential's search placed it", "energy_eV": -0.03, "lengths_Å": {"H161–H159": 2.5, "Si11–H159": 1.49}}, {"state": "the path's end", "is": "a minimum", "energy_eV": -1.18, "lengths_Å": {"H161–H159": 0.74, "Si11–H159": 3.35}, "stiff_vibrations_per_cm": [2163, 4387], "bonded_neighbours_Å": {"Si11": "Si27 2.33, Si12 2.39, Ge23 2.37", "H159": "H161 0.74", "H161": "H159 0.74"}, "loewdin_charges_e": {"Si11": 0.04, "H159": 0.03, "H161": 0.04, "mean of all atoms": 0.03}, "moments_muB": {"cell": 1.0, "Si11": 0.58}, "gap_eV": {"r²SCAN+rVV10": 1.15, "HSE06-D3(BJ)": 1.46}, "dipole_e_Å": 0.23}, {"state": "the surface after the step", "is": "a minimum", "stiff_vibrations_per_cm": [2162], "bonded_neighbours_Å": {"Si11": "Si27 2.33, Si12 2.39, Ge23 2.37"}, "loewdin_charges_e": {"Si11": 0.04, "mean of all atoms": 0.03}, "moments_muB": {"cell": 1.0, "Si11": 0.6}, "gap_eV": {"r²SCAN+rVV10": 1.16, "HSE06-D3(BJ)": 1.48}, "band_edges_from_the_vacuum_eV": {"r²SCAN+rVV10": {"highest_filled": -5.02, "lowest_empty": -3.86}, "HSE06-D3(BJ)": {"highest_filled": -5.21, "lowest_empty": -3.73}}, "dipole_e_Å": 0.23}, {"state": "the leaving gas", "is": "a molecule of H₂", "lengths_Å": {"H161–H159": 0.74}, "stiff_vibrations_per_cm": [4431], "bonded_neighbours_Å": {"H159": "H161 0.74", "H161": "H159 0.74"}, "loewdin_charges_e": {"H159": 0.04, "H161": 0.04, "mean of all atoms": 0.04}, "homo_lumo_gap_eV": {"r²SCAN+rVV10": 10.91, "HSE06-D3(BJ)": 11.49}}]}, "structures": {"about": "Positions in Å of the reacting groups and the atoms that hold them, with the vacuum along +z. The slab is periodic in its plane, so two bonded atoms may be printed a cell apart. The minima and saddles are r²SCAN+rVV10's.", "the path's start": "Si11 8.45 7.76 15.32; Si12 10.84 7.72 15.32; Ge23 7.81 5.80 14.13; Si27 7.85 9.63 14.04; H159 7.90 7.82 16.71; H161 7.59 7.71 19.19", "the path's end": "Si11 8.46 7.76 15.28; Si12 10.85 7.72 15.31; Ge23 7.79 5.79 14.14; Si27 7.84 9.63 14.04; H159 6.92 8.19 18.23; H161 6.61 8.24 18.91"}, "run_times": ["relaxations with the learned potential PET-MAD and D3(BJ) (160 atoms): 22 s on 8 vCPUs (Intel Xeon).", "search for the step's paths with the learned potential PET-MAD and D3(BJ) (161 atoms): 1,210 s on 16 vCPUs (AMD EPYC).", "r²SCAN+rVV10 relaxation in our DFT code, with the learned potential PET-MAD choosing the steps, 2 runs (159 to 160 atoms): 92 to 385 s each on 16 vCPUs (AMD EPYC).", "r²SCAN+rVV10 single point in our DFT code, with a search for lower electronic states, 4 runs (159 to 161 atoms): 139 to 421 s each on 16 vCPUs (AMD EPYC).", "r²SCAN+rVV10 relaxation of a molecule in our DFT code, with the learned potential PET-MAD choosing the steps, 2 runs (1 to 2 atoms): 26 to 35 s each on 8 vCPUs (AMD EPYC).", "r²SCAN+rVV10 single point of a molecule in our DFT code, with a search for lower electronic states, 4 runs (1 to 2 atoms): 19 to 39 s each on 8 vCPUs (AMD EPYC, Intel Xeon).", "r²SCAN+rVV10 search for saddles and their ends in our DFT code, with the learned potential PET-MAD choosing the steps (161 atoms): 1,543 s on 16 vCPUs (AMD EPYC).", "rev-vdW-DF2 single point of a molecule in our DFT code, with a search for lower electronic states, 2 runs (1 to 2 atoms): 10 to 11 s each on 8 vCPUs (AMD EPYC, Intel Xeon).", "RPBE single point of a molecule in our DFT code, with a search for lower electronic states, 2 runs (1 to 2 atoms): 5 to 7 s each on 8 vCPUs (AMD EPYC, Intel Xeon).", "HSE06-D3(BJ) single point of a molecule in our DFT code, with a search for lower electronic states, 2 runs (1 to 2 atoms): 8 to 10 s each on 8 vCPUs (AMD EPYC, Intel Xeon).", "rev-vdW-DF2 single point in our DFT code, with a search for lower electronic states (160 atoms): 81 s on 16 vCPUs (AMD EPYC).", "RPBE single point in our DFT code, with a search for lower electronic states (160 atoms): 103 s on 16 vCPUs (AMD EPYC).", "HSE06-D3(BJ) single point in our DFT code, with a search for lower electronic states (160 atoms): 26 s on one H200.", "r²SCAN+rVV10 single point in our DFT code, with a search for lower electronic states (160 atoms): 444 s on 32 vCPUs (AMD EPYC).", "rev-vdW-DF2 single points on 2 structures in our DFT code, with a search for lower electronic states (161 atoms): 383 s on 16 vCPUs (AMD EPYC).", "RPBE single points on 2 structures in our DFT code, with a search for lower electronic states (161 atoms): 318 s on 16 vCPUs (AMD EPYC).", "HSE06-D3(BJ) single points on 2 structures in our DFT code, with a search for lower electronic states (161 atoms): 51 s on one H200.", "r²SCAN+rVV10 single points on 2 structures in our DFT code, with a search for lower electronic states (161 atoms): 1,214 s on 60 vCPUs (Intel Xeon).", "r²SCAN+rVV10 force constants by finite differences in our DFT code, 3 runs (159 to 161 atoms): 797 to 2,061 s each on 16 vCPUs (AMD EPYC).", "r²SCAN+rVV10 force constants by finite differences in our DFT code, 2 runs (1 to 2 atoms): 24 to 27 s each on 8 vCPUs (AMD EPYC, Intel Xeon).", "single points of a molecule or a capped cluster in HSE06-D3(BJ), ωB97M-V, r²SCAN+rVV10, in a triple-zeta basis, in our DFT code, 5 runs (1 to 15 atoms): 3 to 17 s each on 8 vCPUs (AMD EPYC, Intel Xeon).", "CCSD(T) of a molecule or a capped cluster in a triple-zeta basis, with MP2 in a quadruple-zeta one, in our DFT code, 5 runs (1 to 15 atoms): 2 to 164 s each on 8 vCPUs (AMD EPYC, Intel Xeon)."]}